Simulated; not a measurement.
{"formula": "BaHgSnS4", "space_group": "Ama2", "property": "infrared spectrum", "method": {"name": "r²SCAN+rVV10, from the harmonic vibrations at Γ and the Born charges, with the response to a field in r²SCAN", "program": "dft", "known_error": "In our tests of r²SCAN on 200 measured infrared and Raman lines of 41 crystals, half of the frequencies were within 1.6% and nine in ten within 7%, soft ones worst, but no intensity was compared with a measurement."}, "notes": ["By symmetry, the optical modes are 8A2, seen in Raman spectra alone; and 11A1 + 8B1 + 12B2, seen in both Raman and infrared spectra.", "Only a few kinds of bond are examined in naming a mode's motion, so it may also stretch others.", "The lines are at their harmonic, transverse frequencies. Stability away from Γ wasn't calculated. Intensities are areas, averaged over directions and for a mole of the formula as it's written. A relative one has the largest as 100, and is null where symmetry forbids the line. Brackets give the direction of the field that is absorbed. Only the main shares of the kinetic energy are given.", "The values leave out spin–orbit coupling.", "The remaining notes are on the crystal's structure and ground state.", "A measured crystal that otherwise matches it is reported with a distortion to a lower symmetry, which the calculated one lacks.", "The gap in r²SCAN+rVV10 is typically 20 to 30% too narrow, by our tests."], "caution": "Some of these results are doubtful; see the notes after them.", "values": {"infrared_active_lines": 31, "strongest_line_cm-1": 216, "its_intensity_km_per_mol": 244, "total_intensity_km_per_mol": 2033, "highest_polar_longitudinal_frequency_cm-1": 394, "lines": [{"frequency_cm-1": 5, "symmetry": "B1 (∥ a)", "relative_intensity": 3, "raman_active": true, "kinetic_energy": "Hg 62%, Sn 19%"}, {"frequency_cm-1": 16, "symmetry": "A2", "relative_intensity": null, "raman_active": true, "kinetic_energy": "Hg 94%"}, {"frequency_cm-1": 32, "symmetry": "A1 (∥ c)", "relative_intensity": 0, "raman_active": true, "kinetic_energy": "Hg 88%"}, {"frequency_cm-1": 43, "symmetry": "B2 (∥ b)", "relative_intensity": 5, "raman_active": true, "kinetic_energy": "Hg 72%"}, {"frequency_cm-1": 45, "symmetry": "B2 (∥ b)", "relative_intensity": 0, "raman_active": true, "kinetic_energy": "Hg 43%, Sn 31%, S 22%"}, {"frequency_cm-1": 48, "symmetry": "A2", "relative_intensity": null, "raman_active": true, "kinetic_energy": "Ba 87%"}, {"frequency_cm-1": 58, "symmetry": "B1 (∥ a)", "relative_intensity": 1, "raman_active": true, "kinetic_energy": "Ba 84%"}, {"frequency_cm-1": 65, "symmetry": "A2", "relative_intensity": null, "raman_active": true, "kinetic_energy": "Sn 73%, S 24%"}, {"frequency_cm-1": 68, "symmetry": "A1 (∥ c)", "relative_intensity": 2, "raman_active": true, "kinetic_energy": "Sn 58%, S 30%"}, {"frequency_cm-1": 74, "symmetry": "A1 (∥ c)", "relative_intensity": 4, "raman_active": true, "kinetic_energy": "Ba 68%, Hg 22%"}, {"frequency_cm-1": 88, "symmetry": "B2 (∥ b)", "relative_intensity": 25, "raman_active": true, "kinetic_energy": "Ba 52%, Sn 26%, S 16%"}, {"frequency_cm-1": 91, "symmetry": "B1 (∥ a)", "relative_intensity": 7, "raman_active": true, "kinetic_energy": "Ba 56%, Sn 31%"}, {"frequency_cm-1": 107, "symmetry": "B2 (∥ b)", "relative_intensity": 0, "raman_active": true, "kinetic_energy": "Ba 65%, Sn 19%"}, {"frequency_cm-1": 120, "symmetry": "A1 (∥ c)", "relative_intensity": 8, "raman_active": true, "kinetic_energy": "Sn 42%, Hg 33%, S 23%"}, {"frequency_cm-1": 127, "symmetry": "B2 (∥ b)", "relative_intensity": 2, "raman_active": true, "kinetic_energy": "Ba 31%, Sn 29%, Hg 24%"}, {"frequency_cm-1": 151, "symmetry": "B1 (∥ a)", "relative_intensity": 11, "raman_active": true, "kinetic_energy": "S 99%"}, {"frequency_cm-1": 157, "symmetry": "A1 (∥ c)", "relative_intensity": 33, "raman_active": true, "kinetic_energy": "S 81%, Sn 16%", "motion": "stretches Hg–S"}, {"frequency_cm-1": 158, "symmetry": "B2 (∥ b)", "relative_intensity": 69, "raman_active": true, "kinetic_energy": "S 80%, Sn 16%", "motion": "stretches Hg–S"}, {"frequency_cm-1": 159, "symmetry": "A2", "relative_intensity": null, "raman_active": true, "kinetic_energy": "S 96%"}, {"frequency_cm-1": 161, "symmetry": "A2", "relative_intensity": null, "raman_active": true, "kinetic_energy": "S 92%"}, {"frequency_cm-1": 167, "symmetry": "B1 (∥ a)", "relative_intensity": 0, "raman_active": true, "kinetic_energy": "S 86%"}, {"frequency_cm-1": 176, "symmetry": "B1 (∥ a)", "relative_intensity": 88, "raman_active": true, "kinetic_energy": "S 90%"}, {"frequency_cm-1": 180, "symmetry": "A2", "relative_intensity": null, "raman_active": true, "kinetic_energy": "S 97%"}, {"frequency_cm-1": 184, "symmetry": "A1 (∥ c)", "relative_intensity": 10, "raman_active": true, "kinetic_energy": "S 90%"}, {"frequency_cm-1": 184, "symmetry": "B2 (∥ b)", "relative_intensity": 58, "raman_active": true, "kinetic_energy": "S 88%"}, {"frequency_cm-1": 196, "symmetry": "B1 (∥ a)", "relative_intensity": 29, "raman_active": true, "kinetic_energy": "S 87%"}, {"frequency_cm-1": 198, "symmetry": "A2", "relative_intensity": null, "raman_active": true, "kinetic_energy": "S 98%"}, {"frequency_cm-1": 216, "symmetry": "A1 (∥ c)", "relative_intensity": 100, "raman_active": true, "kinetic_energy": "S 88%", "motion": "stretches Hg–S"}, {"frequency_cm-1": 222, "symmetry": "B2 (∥ b)", "relative_intensity": 4, "raman_active": true, "kinetic_energy": "S 89%", "motion": "stretches Hg–S"}, {"frequency_cm-1": 290, "symmetry": "A1 (∥ c)", "relative_intensity": 40, "raman_active": true, "kinetic_energy": "S 88%", "motion": "stretches Hg–S"}, {"frequency_cm-1": 290, "symmetry": "B2 (∥ b)", "relative_intensity": 42, "raman_active": true, "kinetic_energy": "S 88%", "motion": "stretches Hg–S"}, {"frequency_cm-1": 319, "symmetry": "A1 (∥ c)", "relative_intensity": 82, "raman_active": true, "kinetic_energy": "S 86%", "motion": "stretches Sn–S"}, {"frequency_cm-1": 320, "symmetry": "B2 (∥ b)", "relative_intensity": 13, "raman_active": true, "kinetic_energy": "S 86%", "motion": "stretches Sn–S"}, {"frequency_cm-1": 334, "symmetry": "B1 (∥ a)", "relative_intensity": 70, "raman_active": true, "kinetic_energy": "S 81%, Sn 19%", "motion": "stretches Sn–S"}, {"frequency_cm-1": 340, "symmetry": "A1 (∥ c)", "relative_intensity": 0, "raman_active": true, "kinetic_energy": "S 97%", "motion": "stretches Sn–S"}, {"frequency_cm-1": 342, "symmetry": "B2 (∥ b)", "relative_intensity": 15, "raman_active": true, "kinetic_energy": "S 96%", "motion": "stretches Sn–S"}, {"frequency_cm-1": 347, "symmetry": "A2", "relative_intensity": null, "raman_active": true, "kinetic_energy": "S 78%, Sn 21%", "motion": "stretches Sn–S"}, {"frequency_cm-1": 381, "symmetry": "B2 (∥ b)", "relative_intensity": 53, "raman_active": true, "kinetic_energy": "S 79%, Sn 21%", "motion": "stretches Sn–S"}, {"frequency_cm-1": 383, "symmetry": "A1 (∥ c)", "relative_intensity": 55, "raman_active": true, "kinetic_energy": "S 80%, Sn 20%", "motion": "stretches Sn–S"}]}, "structure": {"cell": {"a": 10.829, "b": 10.831, "c": 6.663}, "sites": [["Ba", "4a", 0, 0, 0], ["Hg", "4b", 0.25, 0.1749, 0.45], ["Sn", "4b", 0.25, 0.2875, 0.9853], ["S", "4b", 0.25, 0.0959, 0.7913], ["S", "4b", 0.25, 0.4477, 0.747], ["S", "8c", 0.079, 0.2658, 0.2151]], "relaxed_in": "r²SCAN+rVV10", "starting_structure": "a calculated one from the Materials Project"}, "ground_state": {"method": "r²SCAN+rVV10", "program": "dft", "energy_above_hull_meV_per_atom": 4, "magnetic_order": "none"}, "notes_on_the_results": {"notes": ["The second strongest line, at 176 cm⁻¹, is 88% as strong as the strongest, so a small error could make them change places.", "The Born charges, as means over directions and each element's atoms, are 2.70 for Ba, 2.30 for Hg, 3.08 for Sn and −2.02 for S. A line's dipole needn't follow from the mean Born charges, since their principal values run from 1.77 to 2.89 for Hg, from 2.30 to 3.86 for Sn and from −2.87 to −1.48 for S.", "The polar mode at 5 cm⁻¹ is so soft that a small error in the forces would move it far.", "The lowest vibration at Γ, at 5 cm⁻¹, is too near zero to tell whether the crystal would distort.", "The stiffness against its softest strain is too small, or too uncertain, to tell whether the structure is mechanically stable."]}, "run_times": {"this_property": ["r²SCAN+rVV10 finite-difference Γ-point phonons with their ground state (14 atoms, 48 k-points): 2.0 min on 16 vCPUs (AMD EPYC).", "r²SCAN DFPT permittivity and Born charges with their ground state (14 atoms, 48 k-points, further k-points of its own for the field's response): 34 s on 16 vCPUs (AMD EPYC).", "Together these used 41 vCPU-minutes."]}}